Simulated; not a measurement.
{"subject": "Diffusion of one O adatom on Nb(100)", "series": ["Adatoms on Nb(100), in which the adatom changes", "O adatoms on metals' bcc (100) faces, in which the substrate's metal changes"], "substrate": "The cell has Nb₉₆ and one adatom, in 13.17 × 13.17 Å at 90°, and is 23.7 Å high. It was cut from the bcc crystal (a = 3.294 Å in r²SCAN+rVV10), and its lowest 32 atoms are held. The clean slab was relaxed in each semilocal method, also from one random shake, which found nothing lower by over 0.02 eV. No other reconstruction was tried, whatever the real face does.", "method": {"r²SCAN+rVV10": "Plane-wave PAW in the DFT code, with a cutoff of 570 eV (the middle of a smooth one), 3 × 3 k-points centred on Γ, Gaussian smearing of 0.15 eV extrapolated to zero, and a dipole correction. Sites and saddles were run without spin, unless a test of each found a lower magnetic state. Each site and saddle is converged to 0.03 eV/Å on DFT's own forces, and each saddle's DFT curvature along its path is negative or nearly zero, unless a doubt says otherwise. Forces had an SCF tolerance of 1e-6 eV an atom, which is looser than the default. Each energy had the default, and the program's search for lower electronic states.", "PBEsol": "Converged in the same way at its own lattice constant (-0.7%), with a cutoff of 510 eV. Its points began at r²SCAN+rVV10's, and it had no search of its own for other sites or paths.", "RPBE": "Converged in the same way at its own lattice constant (+1.1%), with a cutoff of 510 eV. Its points began at r²SCAN+rVV10's, and it had no search of its own for other sites or paths.", "search": "The learned potential PET-MAD-S v1.6.0, corrected to this case's 15 r²SCAN+rVV10 points, proposed the structures. From 5 unlike places it found 3 sites and traced 4 paths between sites. Exchange with the surface's atoms isn't covered. Every energy here is DFT's, but which sites a saddle joins, and the stability of each point in other directions, rest on that corrected potential.", "left_out": "The energies have no zero-point or thermal part, and no spin–orbit coupling. The cell is neutral, and the surface has no defects but those named."}, "known_errors": ["Against 87 measured barriers on flat faces, mostly of metals, r²SCAN+rVV10's median error is 26% (0.08 eV), more often too high than too low, which misses our mark of 20%. Between cases that share an adatom or a substrate and differ by over 0.1 eV, it has the right order in 169 of 186 pairs, with a mean error of 47% of the mean difference. The measurements have errors too, and those of different laboratories sometimes differ severalfold. On the 67 that all three have, the median errors are 25% in r²SCAN+rVV10, 26% in PBEsol and 19% in RPBE.", "Against 26 measured adsorption energies of metal atoms, nearly all on metals, r²SCAN+rVV10's median error is 26% (0.53 eV; always guessing the measured median gives 15%), and it binds too strongly in 21. That misses our mark of 10%.", "A harder search from other starts, begun on another potential, was made for 24 random cases of this sort. It changed none of 31 barriers by over 0.03 eV, and 2 more had a value in only one of the searches. Rearranged structures are only met by chance, and it met one over 0.1 eV below the usual search's lowest in 1 of those cases. In one its lowest site was 1.6 eV (20%) higher.", "In 15 random cases on flat metals, two more layers with a finer k-mesh and more vacuum changed barriers by a mean of 0.01 eV (2% of their mean size) and at most 0.03 eV, and adsorption energies by a mean of 0.04 eV (1% or less of their mean size) and at most 0.14 eV. In 1 case the larger cell gave no barrier. In one more the two cells' lowest sites were unlike structures, 2.8 eV apart.", "In 11 random cases on flat metals, a wider cell changed barriers by a mean of 0.01 eV (3% of their mean size) and at most 0.07 eV, and adsorption energies by a mean of 0.04 eV (1% of their mean size) and at most 0.11 eV. In one more the two cells' lowest sites were unlike structures, 1.1 eV apart."], "meanings": "An adsorption energy is from the clean slab and the free atom, and is negative where the atom binds. A barrier for hopping is the highest saddle on the lowest route that was found from the adatom's lowest site to a copy of it, less that site's energy. A structure counts as rearranged, and not as a site, if an atom of the slab has left its place, or if the adatom lies over 2 Å below where it would touch the slab from above (by covalent radii).", "energies_eV": {"barrier for hopping, in the easiest direction": {"r²SCAN+rVV10": 0.665, "PBEsol": 0.623, "RPBE": 0.355}, "adsorption energy": {"r²SCAN+rVV10": -8.1, "PBEsol": -8.456, "RPBE": -7.32}}, "agreement_between_methods": ["The barrier for hopping spans 0.310 eV among these 3 methods, or 57% of their mean size.", "The adsorption energy spans 1.136 eV among these 3 methods, or 14% of their mean size.", "They agree on the sign of each energy that more than one of them gives."], "rates_per_second": {"about": "At 25, 100, 250 and 400 °C, for crossing one copy of that saddle from the site that its barrier counts from, by transition-state theory with no tunnelling or recrossing. Every method takes r²SCAN+rVV10's prefactors, which treat the adatom alone, on a held slab, as a quantum harmonic oscillator. The prefactors haven't been checked against measurements, and an error of 0.1 eV in a barrier changes a rate 49-fold at 25 °C and 5.6-fold at 400 °C.", "hopping, in the easiest direction": {"prefactor": "5.1e12, 5.2e12, 5.3e12, 5.4e12 (from vibrations of 9.3, 9.3 and 12.4 THz at the site, and 12.8 and 15.2 THz across the saddle)", "r²SCAN+rVV10": "2.9e1, 5.5e3, 2.1e6, 5.7e7", "PBEsol": "1.5e2, 2.0e4, 5.3e6, 1.2e8", "RPBE": "5.1e6, 8.4e7, 2.0e9, 1.2e10", "fastest_over_slowest": "1.7e5, 1.5e4, 9.7e2, 2.1e2"}}, "routes_in_r²SCAN+rVV10": {"barrier for hopping, in the easiest direction": "Routes of this height span the whole plane. On the corrected potential one of them has 2 moves, of 1.9 and 1.9 Å, and advances by (3.3, 0.0) Å."}, "sites_and_saddles_in_r²SCAN+rVV10": {"lowest site": {"place": "a fourfold hollow", "nearest_neighbours_A": "4 Nb at 2.22, 1 Nb at 2.28", "height_over_the_clean_slab's_outermost_atom_A": 0.65, "most_displaced_atom_of_the_slab": "Nb, by 0.20 Å", "adatom's_Bader_charge_e": -1.33, "adatom's_Hirshfeld_moment_muB": 0.0, "change_in_the_work_function_eV": -0.05, "atoms_around_the_adatom_A": "O 0.00 0.00 0.00; Nb 1.52 -1.52 -0.57; Nb -1.52 1.52 -0.57; Nb 1.52 1.52 -0.57; Nb -1.52 -1.52 -0.57; Nb 0.00 0.00 -2.28; Nb 0.00 3.27 -2.10; Nb 3.27 0.00 -2.10; Nb 0.00 -3.27 -2.10; Nb -3.27 0.00 -2.10"}, "saddle of the hop": {"energy_over_the_lowest_site_eV": 0.665, "place": "0.6 Å from a bridge", "nearest_neighbours_A": "2 Nb at 1.96", "height_over_the_clean_slab's_outermost_atom_A": 1.23, "most_displaced_atom_of_the_slab": "Nb, by 0.26 Å", "adatom's_Bader_charge_e": -1.19, "adatom's_Hirshfeld_moment_muB": 0.0, "change_in_the_work_function_eV": 0.03, "adatom's_rough_share_of_the_motion_along_the_path": 0.83, "atoms_around_the_adatom_A": "O 0.00 0.00 0.00; Nb -0.68 1.51 -1.03; Nb -0.68 -1.51 -1.03; Nb 1.07 0.00 -2.70; Nb 2.75 -1.60 -1.25; Nb 2.75 1.60 -1.25; Nb -2.23 0.00 -2.70"}, "other site 1": {"energy_over_the_lowest_site_eV": 0.441, "place": "a bridge", "nearest_neighbours_A": "2 Nb at 1.93", "height_over_the_clean_slab's_outermost_atom_A": 1.58, "most_displaced_atom_of_the_slab": "Nb, by 0.36 Å", "adatom's_Bader_charge_e": -1.15, "adatom's_Hirshfeld_moment_muB": 0.0, "change_in_the_work_function_eV": 0.04, "atoms_around_the_adatom_A": "O 0.00 0.00 0.00; Nb -1.45 -0.01 -1.28; Nb 1.45 0.00 -1.29; Nb 0.00 1.63 -3.04; Nb 0.00 -1.64 -3.04; Nb 1.62 3.26 -1.60; Nb -1.62 -3.27 -1.60; Nb -1.62 3.27 -1.60; Nb 1.62 -3.27 -1.60"}}, "clean_surface": {"work_function_eV": {"r²SCAN+rVV10": 3.64, "PBEsol": 3.66, "RPBE": 3.39}, "top_layer's_d_band_centre_from_the_Fermi_level_eV": {"r²SCAN+rVV10": {"Nb": 0.66}}}, "free_atom": {"moment_muB": {"r²SCAN+rVV10": 2.0, "PBEsol": 2.0, "RPBE": 2.0}}, "run_times": ["r²SCAN+rVV10 relaxation of a bulk metal in the DFT code (1 atoms): 10 s on 8 vCPUs (AMD EPYC).", "r²SCAN+rVV10 relaxation of a clean slab (96 atoms): 1,505 s on 16 vCPUs (AMD EPYC).", "search for sites and paths on the learned potential PET-MAD-S v1.6.0 (97 atoms): 229 s on 8 vCPUs (AMD EPYC).", "r²SCAN+rVV10 single points that steer the search in the DFT code, 3 runs (97 atoms): 12 to 25 s each on one H100.", "search for sites and paths on the learned potential PET-MAD-S v1.6.0, corrected to the DFT points so far, 4 runs (97 atoms): 126 to 333 s each on 8 vCPUs (AMD EPYC, Intel Xeon).", "r²SCAN+rVV10 points that settle a minimum, and its search for lower states, in the DFT code, 2 runs (97 atoms): 119 to 124 s each on one H100.", "r²SCAN+rVV10 points that settle a saddle, and its search for lower states, in the DFT code (97 atoms): 130 s on one H100.", "r²SCAN+rVV10 single point of a clean slab, with the search for lower states, in the DFT code (96 atoms): 84 s on one H100.", "r²SCAN+rVV10 states of a free atom in the DFT code (1 atoms): 51 s on 8 vCPUs (AMD EPYC).", "r²SCAN+rVV10 single points for the adatom's vibrations in the DFT code, 2 runs (97 atoms): 36 to 37 s each on one H100.", "PBEsol relaxation of a bulk metal in the DFT code (1 atoms): 8 s on 8 vCPUs (AMD EPYC).", "PBEsol relaxation of a clean slab, 2 runs (96 atoms): 76 to 498 s each on 16 vCPUs (Intel Xeon).", "PBEsol single point of a clean slab, with the search for lower states, in the DFT code (96 atoms): 25 s on one H100.", "PBEsol states of a free atom in the DFT code (1 atoms): 16 s on 8 vCPUs (AMD EPYC).", "PBEsol points that settle a minimum, and its search for lower states, in the DFT code (97 atoms): 38 s on one H100.", "PBEsol points that settle a saddle, and its search for lower states, in the DFT code (97 atoms): 53 s on one H100.", "RPBE relaxation of a bulk metal in the DFT code (1 atoms): 8 s on 8 vCPUs (AMD EPYC).", "RPBE relaxation of a clean slab, 2 runs (96 atoms): 34 to 669 s each on 16 vCPUs (AMD EPYC).", "RPBE single point of a clean slab, with the search for lower states, in the DFT code (96 atoms): 27 s on one H100.", "RPBE states of a free atom in the DFT code (1 atoms): 16 s on 8 vCPUs (AMD EPYC).", "RPBE points that settle a minimum, and its search for lower states, in the DFT code (97 atoms): 35 s on one H100.", "RPBE points that settle a saddle, and its search for lower states, in the DFT code (97 atoms): 46 s on one H100."]}